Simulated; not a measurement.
{"formula": "Zr6Fe2Ir", "space_group": "Immm", "property": "electric field gradients and quadrupole couplings", "method": {"name": "r²SCAN", "program": "dft", "known_error": "These runs use the DFT code's usual PAW data, as the ground state did."}, "notes": ["The gradients are for atoms at rest. Vzz is the tensor's principal value of largest size. A coupling is the size of eQVzz/h, for the isotope's tabulated quadrupole moment Q (Stone, IAEA, INDC(NDS)-0833, 2021). A site's number counts its element's sites in the structure's order.", "Spin–orbit coupling is left out, which can move the gradients at and beside Ir. In our tests it moved some heavy elements' by next to nothing, and Bi's in Bi₂Se₃ by over half.", "The gradients are those of the magnetic state, whose order, uneven filling of the orbitals or slight distortion can give a site a gradient or an asymmetry that the structure's symmetry forbids. Where it makes a site's atoms differ, the largest is given. An NQR line leaves out the hyperfine field of that order, which would split it.", "The remaining notes are on the crystal's structure and ground state.", "r²SCAN puts the magnetic metals Cr, Fe and Co too low in energy beside many of their compounds, so one that has been made can seem unstable, most of all where that element is among its competing phases.", "r²SCAN can give a metal moments that are too large, or that the real one lacks, and can choose the wrong order."], "structure": {"cell": {"a": 8.825, "b": 8.78, "c": 8.917}, "sites": [["Zr", "8l", 0, 0.3083, 0.2473], ["Zr", "8m", 0.1972, 0, 0.1716], ["Zr", "8n", 0.2731, 0.3159, 0], ["Fe", "4g", 0, 0.1572, 0], ["Fe", "4i", 0, 0, 0.3824], ["Ir", "2b", 0, 0.5, 0.5], ["Ir", "2d", 0.5, 0, 0.5]], "relaxed_in": "r²SCAN", "starting_structure": "a calculated one from the Alexandria database"}, "values": {"sites": {"Zr1": {"Vzz_1e21_V_per_m2": 8.82, "asymmetry": 0.44, "isotope": "91Zr", "quadrupole_coupling_size_MHz": 37.5, "highest_NQR_line_MHz": 10.9}, "Zr2": {"Vzz_1e21_V_per_m2": -2.11, "asymmetry": 0.47, "isotope": "91Zr", "quadrupole_coupling_size_MHz": 8.97, "highest_NQR_line_MHz": 2.59}, "Zr3": {"Vzz_1e21_V_per_m2": -10.2, "asymmetry": 0.59, "isotope": "91Zr", "quadrupole_coupling_size_MHz": 43.4, "highest_NQR_line_MHz": 12.3}, "Fe1": {"Vzz_1e21_V_per_m2": 3.63, "asymmetry": 0.65}, "Fe2": {"Vzz_1e21_V_per_m2": 8.11, "asymmetry": 0.23}, "Ir1": {"Vzz_1e21_V_per_m2": -7.8, "asymmetry": 0.1, "Vzz_axis": "along a", "isotope": "191Ir", "quadrupole_coupling_size_MHz": 154, "highest_NQR_line_MHz": 77.1}, "Ir2": {"Vzz_1e21_V_per_m2": 15.8, "asymmetry": 0.74, "Vzz_axis": "along c", "isotope": "191Ir", "quadrupole_coupling_size_MHz": 313, "highest_NQR_line_MHz": 170}}}, "ground_state": {"method": "r²SCAN", "program": "dft", "energy_above_hull_meV_per_atom": 105, "magnetic_order": "antiferromagnetic"}, "notes_on_the_results": {"notes": ["By Löwdin's projections in the DFT code, Ir1's d orbitals hold 7.96 electrons, and dxy + dx²−y² − (dxz + dyz)/2 − dz² is +0.02, with z along the axis of Vzz; Ir2's d orbitals hold 7.97 electrons, and dxy + dx²−y² − (dxz + dyz)/2 − dz² is −0.01, with z along the axis of Vzz. These counts move charge from anions to cations, so they compare only between sites with like neighbours, and to about 0.03 electron. A positive imbalance makes Vzz more positive, but uneven p orbitals, which aren't counted, often outweigh it.", "The gradient at Ir1 and Ir2 is less sure than the known error says.", "At Zr1, Zr2, Zr3, Fe1 and Fe2, a coarser mesh of k-points may change the gradient by up to a quarter, or by 0.04 × 10²¹ V/m² where it is small."]}, "run_times": {"this_property": ["r²SCAN single point with electric field gradients (36 atoms, 150 k-points, spin-polarised): 2.3 min on 16 vCPUs (Intel Xeon).", "r²SCAN single point with electric field gradients on a coarser k-mesh as a check (36 atoms, 96 k-points, spin-polarised): 3.6 min on 16 vCPUs (Intel Xeon).", "r²SCAN single point (36 atoms, 128 k-points, spin-polarised): 5.6 min on 16 vCPUs (Intel Xeon).", "Together these used 3.0 vCPU-hours."]}}